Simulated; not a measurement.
{"film": "amorphous Ga–Zn oxide (Ga:Zn = 1:1)", "defect": "one added H", "method": "Plane-wave PAW DFT in VASP 6.6.1, with the potentials In_d, Ga_d_GW, Zn, O and H, at 450 eV, in a periodic amorphous cell of about 72 metal atoms, made self-consistent at the one k-point (¼, ¼, ¼). Each run begins with a rough one in PBEsol, which in a charged cell gives a BRMIX warning, as it starts from neutral atoms. Every run is a single point at a structure that r²SCAN relaxed in our DFT code, in a cell that a learned potential had quenched. A defect's structure is a minimum from a search about one site. It needn't be the lowest there, nor its charge the stable one. The cell has one defect for about 100 O, and a uniform background cancels any charge. Its O are matched to the perfect film's by the least movement, which also names any vacant site, and a distance from the defect is from the nearest of that site and its H. r²SCAN and LAK are meta-GGAs, and HSE06 is a screened hybrid. A quadrupole coupling, as NMR sees it, is C_Q = eQV_zz/h, where V_zz is the largest principal value in size of the electric field gradient at the nucleus, with the atoms at rest and no spin. η is that tensor's asymmetry, from 0 to 1, and near 1 the sign of C_Q means little. Q is 2.85783 for ²H, −25.58 for ¹⁷O, 772 for ¹¹⁵In, 107 for ⁷¹Ga and 122 for ⁶⁷Zn, in mb (Pyykkö, Mol. Phys. 116, 1328, 2018), the last good to 8%. The cores are frozen, so their polarisation is left out. The atoms described are any H, any hydroxyl's O, the nearest metal to any H on metal and, where electrons are trapped, the nearby metal or pair of metals whose spheres gain most s electrons in r²SCAN. Beside an H, those must also match the metals that hold the electrons in our DFT code. If that leaves no O or no metal, the most changed one is added, which is that within 4 Å whose 1s level the defect moves most, up or down. In, Ga and Zn count as bonded to O within 2.65, 2.35 and 2.5 Å, and to H within 2.45, 2.2 and 2.25, and H to O within 1.3.", "film's_making": "The film is modelled by 8 cubic, periodic and stoichiometric cells of 162 atoms, with no surface and no hydrogen of their own. A learned potential cooled each from a melt, at 10 K/ps from 1,900 to 700 K, at no pressure. r²SCAN relaxed the cells to zero pressure, though a cube keeps a shear stress of about 1 GPa, and aged them: it put a vacancy (neutral, and +2) or a proton at each O, or a hydride beside each metal atom, relaxed, undid that and relaxed again, and kept any form that was over 0.04 eV lower with no O–O or metal–metal bond. A wider search can still find lower ones. A sputtered or ALD film isn't made so, and its structure may differ.", "known_errors": "Against PySCF's r²SCAN with all electrons in 11 small molecules, the gradients at In, Ga and Zn were on average 10 to 12% too small with the usual potentials, and 2 to 4% with semicore ones, which free the next s and p shells. With either they were about 4% too small at O, and 3% too large at H. In four cells of amorphous InGaZnO₄, semicore potentials raised In's by 10%, Ga's by 9% and Zn's by 4%. No value here is corrected for that. In five defects' cells with the usual potentials, a cutoff of 600 eV or four k-points moved an element's in r²SCAN by under 1% on average. No larger cell was tried, and no second code has repeated a film.", "lab_check": "Against seven measured couplings of Zn, Ga and O in crystalline oxides and hydroxides, r²SCAN's median miss was 20%, which misses our bar of 15%, LAK's 20% and HSE06's 18%. r²SCAN's were 20 to 26% too small at three Ga, 43% at the one Zn, and up to 17% too large at three O. With semicore potentials, which we tried afterwards, its median miss was 18%. We found none at In or H, or in a film.", "series": "Quadrupole couplings: added H atoms in amorphous Ga–Zn oxide (Ga:Zn = 1:1)", "cell": {"name": "cell 1, site 110", "atoms_with_no_defect": "Ga36 Zn36 O90", "side_Å": 12.61, "film's_density_g/cm³": 5.17}, "charge": "+1", "hydrogen_is": "a hydroxyl", "atoms_within_4_Å_of_the_defect_or_described_below,_by_their_numbers_in_this_cell,_xyz_in_Å": "H 162: 0.00 0.00 0.00; O 73: 0.11 -0.43 -0.93; O 74: -0.44 0.46 1.38; Ga 10: -0.92 -2.00 -0.88; Ga 12: 1.75 -0.26 -1.77; Ga 17: -2.23 0.04 1.21; Zn 63: -0.35 2.39 0.91; Zn 43: 0.59 -0.77 2.57; O 121: -2.32 -1.52 0.19; O 114: -0.45 2.62 -1.04; O 97: 1.75 -2.06 1.58; O 85: -3.01 1.24 0.04; O 75: 3.01 0.93 -1.21; O 110: 2.49 -1.93 -1.51; Ga 19: -2.29 2.40 -1.24; O 137: 0.07 -3.49 -0.59; Zn 57: 3.21 -1.77 0.29; O 104: -1.88 -2.37 -2.37; O 92: 1.63 0.38 -3.46", "nuclei": [{"nucleus": "²H of atom 162", "is": "a hydroxyl's H", "neighbours_(and_how_many_O_each_metal_has)": "nearest O at 1.028 and 1.52 Å; its O has Ga at 1.85 Å (4 O), Ga at 1.88 Å (4 O)", "C_Q_MHz": {"r²SCAN": 0.137, "LAK": 0.133, "HSE06": 0.136}, "η": {"r²SCAN": 0.17, "LAK": 0.18, "HSE06": 0.17}}, {"nucleus": "¹⁷O of atom 73", "is": "a hydroxyl's O", "neighbours_(and_how_many_O_each_metal_has)": "Ga at 1.85 Å (4 O), Ga at 1.88 Å (4 O); H at 1.028 Å", "from_the_defect_Å": 1.03, "in_the_perfect_film": "Ga at 1.78 Å (4 O), Ga at 1.78 Å (4 O)", "moved_from_there_Å": 0.18, "in_the_perfect_film_in_r²SCAN": {"C_Q_MHz": -4.97, "η": 0.89}, "C_Q_MHz": {"r²SCAN": 6.49, "LAK": 6.26, "HSE06": 6.65}, "η": {"r²SCAN": 0.25, "LAK": 0.34, "HSE06": 0.23}}, {"nucleus": "⁷¹Ga of atom 10", "is": "the most changed metal within 4 Å", "neighbours": "O at 1.81, 1.81, 1.83 and 1.88 Å; nearest metal Zn at 2.93 Å", "from_the_defect_Å": 2.37, "in_the_perfect_film": "O at 1.78, 1.85, 1.85 and 1.85 Å; nearest metal Zn at 2.88 Å", "moved_from_there_Å": 0.18, "in_the_perfect_film_in_r²SCAN": {"C_Q_MHz": -15.4, "η": 0.79}, "C_Q_MHz": {"r²SCAN": 15.5, "LAK": 15.5, "HSE06": 16.1}, "η": {"r²SCAN": 0.74, "LAK": 0.75, "HSE06": 0.73}}], "other_atoms_within_4_Å": {"columns": "the atom (and its neighbours), its distance from the defect in Å, C_Q in MHz in the perfect film in r²SCAN, the same here in r²SCAN, LAK and HSE06, and η here in r²SCAN", "rows": ["O 74 (GaZn2) 1.52 5.72 3.56 3.29 3.69 0.28", "Ga 12 (4 O) 2.50 -20.7 12.4 12.3 13.0 0.95", "Ga 17 (4 O) 2.54 16.5 12.9 12.9 13.6 0.73", "Zn 63 (4 O) 2.58 26.1 17.1 17.5 17.4 0.68", "Zn 43 (4 O) 2.75 14.6 -10.9 -11.0 -11.4 0.71", "O 121 (Ga3) 2.78 4.12 4.38 4.02 4.57 0.11", "O 114 (Ga2Zn) 2.86 6.06 5.57 5.17 5.74 0.72", "O 97 (GaZn3) 3.13 -2.43 -2.54 -2.40 -2.63 0.83", "O 85 (Ga2Zn) 3.25 6.50 6.41 6.03 6.55 0.44", "O 75 (Ga2Zn) 3.38 -5.05 -5.05 -4.74 -5.26 0.66", "O 110 (GaZn3) 3.49 2.49 2.57 2.46 2.64 0.13", "Ga 19 (4 O) 3.54 10.8 -11.2 -11.2 -11.7 0.89", "O 137 (Ga2Zn2) 3.54 -2.96 -3.17 -2.98 -3.32 0.66", "Zn 57 (4 O) 3.68 -17.2 -16.6 -16.9 -17.3 0.86", "O 104 (Ga2Zn) 3.84 -3.06 -3.39 -3.23 -3.56 0.73", "O 92 (Ga2Zn) 3.85 5.71 5.91 5.57 6.06 0.61"]}, "run_times": ["r²SCAN ground state, with core levels and field gradients, in VASP, 2 runs (162 to 163 atoms): 387 to 800 s each on 16 vCPUs (AMD EPYC, Intel Xeon).", "LAK ground state, with core levels and field gradients, in VASP (163 atoms): 719 s on 16 vCPUs (AMD EPYC).", "HSE06 ground state, with core levels and field gradients, in VASP (163 atoms): 3,404 s on 16 vCPUs (AMD EPYC)."]}